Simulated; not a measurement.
{"formula": "Ag2HgGeS4", "space_group": "I-42m", "property": "point defect", "of": {"defect": "La on Hg's site"}, "method": {"name": "r²SCAN supercell at one k-point, searched from several starting structures in PBEsol, corrected for its size, and set against HSE06's band edges", "program": "VASP 6.6.1, with our DFT code for the band edges and the permittivity, and pydefect 0.10.1 for the correction"}, "notes": ["The band edges are HSE06's, by our DFT code, 1.2 eV apart. Aligned by the mean electrostatic potential, HSE06's valence-band top lies 0.46 eV below r²SCAN's, and its conduction-band bottom 0.23 eV above r²SCAN's, whose gap is 0.54 eV with the supercell's settings. These values leave out spin–orbit coupling, which narrows the ground state's gap by 0.03 eV. Unless it is said below, a deep level stays put while those edges move, so its depth changes by that edge's shift.", "Only the nearest neighbours are listed, so longer bonds may be left out.", "The remaining notes are on the crystal's structure and ground state.", "r²SCAN puts Cu's and Ag's filled d levels too high, so such a compound's gap is typically 0.6 to 1.1 eV too narrow, and can close."], "caution": "Some of these results are doubtful; see the notes after them.", "values": {"stable_charges": null, "transition_levels": null, "formation_energy_with_fermi_level_at_valence_band_top_eV": null, "formation_energy_with_fermi_level_in_mid_gap_eV": null}, "structure": {"cell": {"a": 5.627, "c": 11.701}, "sites": [["Ag", "4d", 0, 0.5, 0.25], ["Hg", "2a", 0, 0, 0], ["Ge", "2b", 0, 0, 0.5], ["S", "8i", 0.2232, 0.2232, 0.3837]], "relaxed_in": "r²SCAN", "starting_structure": "a calculated one from the Alexandria database"}, "ground_state": {"method": "r²SCAN", "program": "our DFT code", "energy_above_hull_meV_per_atom": 11, "magnetic_order": "none"}, "notes_on_the_results": {"notes": ["Charges from +1 to −1 were calculated, in a supercell of 48 atoms whose images lie 10.6 Å apart. There, at one mean-value k-point, away from Γ, VASP relaxed ten defect structures with PBEsol, and then, with r²SCAN, the best at each charge that the defect held. A relaxation stops, often at its first step in the second functional, once it is predicted to gain under 4 meV more in the first or 8 meV in the second, and that gain is counted. One that runs out of steps may have up to 50 meV left. The size correction (after Kumagai and Oba) uses a static permittivity of 10.2 to 15.4 by axis, from our DFT code's perturbation theory with r²SCAN. That functional gives this crystal a direct gap of only 0.55 eV, so the permittivity is a rough one, from a coarse k-mesh that avoids the points of high symmetry.", "The defect's levels aren't settled, since at a charge of −1 the whole cell rearranged. Started from the same rearrangement, the perfect supercell gains nothing that matters in PBEsol, so the rearrangement is the defect's own, and reaches too far for this cell.", "The study goes on without counting those runs of the defect, so none of the numbers below is settled. That leaves no calculated state at a charge of −1, though one there may be stable. It may lie far lower, so any formation energy below may be far too high, and any charge beyond those that were calculated is a guess. As the Fermi level rises through the gap, the defect's charge goes from +1 to 0. (+1/0) is shallow: no deeper state of its electron was found, and a hydrogen-like model with a calculated band mass of 0.14 free-electron masses binds it by roughly 0.011 eV.", "At a charge of +1, it has 4 S at 2.78 Å, where Hg had 4 S at 2.59 Å.", "Formation energy, not settled: 1.00 eV with the Fermi level in mid-gap (0.38 eV at the valence-band top and 1.60 eV at the conduction-band bottom), under the conditions of growth that favour the defect most, with chemical potentials, counted from the elements at 0 K, of −5.82 eV for La and 0.00 eV for Hg, in equilibrium with elemental Hg, solid HgS from the Materials Project, solid Ag₄HgGe₂S₇ from the Materials Project, solid Ag₈GeS₆ from the Materials Project and solid La₃AgGeS₇ from the Materials Project. These energies put the crystal 2 meV per atom above its competing phases of other formulas, which is within the functional's error, so it is taken as level with them, which narrows the chemical potentials' range or fixes them.", "At a charge of −1 at least one starting structure didn't settle, or rearranged the whole cell, and is left out. Where La has a partly filled d or f shell, its levels are less sure, since r²SCAN misplaces such a shell. At a charge of −1 the extra electrons spread widely from each of the search's usual starting structures that settled in PBEsol, whose conduction band lies too low. So four distorted starting structures were relaxed again at a k-point where that band lies 0.25 eV higher. The lowest structure that kept those electrons localised is the best at that charge back at the usual k-point, but its distortion reaches too far for this cell. A DX centre isn't ruled out.", "These further numbers aren't settled. A state at a charge of −1 isn't counted, since the whole cell rearranged. If it is counted, then by r²SCAN's own states, at +1 and −1, the uncounted state at a charge of −1 misses being stable by 0.61 eV.", "The remaining notes are on the crystal's structure and ground state.", "The crystal lies 11 meV per atom above another structure of this formula, one from the Materials Project in space group Pc."], "on_the_method": {"known_error": "Twenty donors' levels were 0.15 eV from measured ones on average, but the seven deeper than 0.1 eV were 0.4 off and the worst 1.4; formation energies were 0.5 eV off for Schottky and Frenkel pairs, nearly all in halides, and a like calculation of neutral oxygen vacancies was 0.8 eV off."}}, "run_times": {"this_property": ["Our DFT code, HSE06 single point with band energies (8 atoms, 75 k-points, bands at 3 k-points): 53 s on 16 vCPUs (AMD EPYC).", "Our DFT code, r²SCAN single point with band energies (8 atoms, 5×5×5 k-mesh, bands at 4 k-points): 11 s on 4 vCPUs (AMD EPYC).", "Our DFT code, r²SCAN DFPT permittivity and Born charges with their ground state (8 atoms, 75 k-points): 4.5 min on 4 vCPUs (AMD EPYC).", "Our DFT code, r²SCAN DFPT Γ-point phonons with their ground state (8 atoms, 75 k-points): 8.2 min on 16 vCPUs (AMD EPYC).", "pydefect, finite-size charge corrections, 12 runs: 2 to 3 s each on 4 vCPUs (AMD EPYC), summing to 27 s.", "Its runs, timed or not, include those on the perfect crystal, and any on an element, but not those behind its hull of competing phases."]}}